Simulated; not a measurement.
{"formula": "La2Ti3O9", "space_group": "P-1", "property": "elastic stiffness", "method": {"name": "r²SCAN, from the stresses under strains of about 1% with the atoms relaxed, at 0 K", "program": "dft", "known_error": "In our tests of r²SCAN on semiconductors and insulators without moments, the bulk modulus was typically 6% from the measured one (167 crystals), and the shear modulus 4%, mostly too high (57)."}, "notes": ["The constants are the independent ones, in Voigt's notation, with x along a and y in the plane of a and b.", "The first three moduli are a polycrystal's, as Hill's means of Reuss's and Voigt's bounds, and they give the sound speeds and the Debye temperature. The hydrostatic bulk modulus is a single crystal's, in the limit of zero pressure. The minimum conductivity is Cahill's estimate of what vibrations alone would carry in the same solid fully disordered, at high temperature, and isn't the crystal's.", "An elastically stable crystal can still have unstable vibrations.", "The remaining notes are on the crystal's structure and ground state.", "In a wide-gap oxide of Ti, V, Nb, Ta, Mo or W, the gap in r²SCAN is typically 0 to 15% below the measured edge of absorption, by our tests."], "caution": "The crystal's structure or ground state is in some doubt; see the notes after the results.", "values": {"bulk_modulus_GPa": 131, "shear_modulus_GPa": 39.1, "young_modulus_GPa": 107, "poisson_ratio": 0.36, "elastically_stable": true, "elastic_constants_GPa": {"C11": 239, "C12": 117, "C13": 92.5, "C22": 157, "C23": 95.8, "C33": 215, "C44": 47.4, "C55": 21.8, "C66": 50.7, "C14": 9.3, "C15": 9.5, "C16": -1.3, "C24": -11.0, "C25": 5.1, "C26": -13.6, "C34": -13.1, "C35": -1.5, "C36": -11.2, "C45": -7.9, "C46": 2.8, "C56": 6.7}, "density_g_per_cm3": 5.07, "hydrostatic_bulk_modulus_GPa": 127, "bulk_modulus_bounds_GPa": [127, 136], "shear_modulus_bounds_GPa": [33.9, 44.3], "universal_anisotropy_index": 1.6, "bulk_over_shear_modulus": 3.36, "young_moduli_along_x_y_z_GPa": [136, 80.7, 150], "linear_compressibilities_along_x_y_z_per_TPa": [1.17, 4.34, 2.36], "longitudinal_sound_speed_km_per_s": 6.02, "transverse_sound_speed_km_per_s": 2.78, "mean_sound_speed_km_per_s": 3.13, "debye_temperature_K": 394, "minimum_lattice_thermal_conductivity_W_per_m_K": 1.2}, "structure": {"cell": {"a": 5.839, "b": 7.977, "c": 8.857, "alpha": 108.43, "beta": 107.51, "gamma": 90.93}, "sites": [["La", "2i", 0.1205, 0.1925, 0.2148], ["La", "2i", 0.1936, 0.8172, 0.4193], ["Ti", "2i", 0.2378, 0.5217, 0.0058], ["Ti", "2i", 0.3432, 0.4946, 0.6567], ["Ti", "2i", 0.4239, 0.078, 0.8504], ["O", "2i", -0.0051, 0.3297, 0.9444], ["O", "2i", 0.119, 0.0054, 0.6908], ["O", "2i", 0.1448, 0.3072, 0.4989], ["O", "2i", 0.1576, 0.5658, 0.7954], ["O", "2i", 0.2861, 0.996, 0.0019], ["O", "2i", 0.3454, 0.5406, 0.2394], ["O", "2i", 0.4218, 0.9757, 0.3115], ["O", "2i", 0.4223, 0.6769, 0.6015], ["O", "2i", 0.4448, 0.3242, 0.9322]], "relaxed_in": "r²SCAN", "starting_structure": "a calculated one from the Alexandria database"}, "ground_state": {"method": "r²SCAN", "program": "dft", "energy_above_hull_meV_per_atom": 46, "magnetic_order": "none"}, "notes_on_the_results": {"notes": ["The remaining notes are on the crystal's structure and ground state.", "Another structure of this formula, one from the Materials Project in space group C2, lies 16 meV per atom below the crystal."]}, "run_times": {"this_property": ["r²SCAN relaxation in a fixed cell for the elastic constants, 13 runs (28 atoms, 48 k-points): from 24 s (4 steps) to 45 s (6 steps) on 16 vCPUs (AMD EPYC), summing to 7.8 min."]}}